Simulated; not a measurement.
{"material": "amorphous SiO₂/largely crystalline HfO₂ with an oxide layer of Be", "family": "dipole layers between amorphous silica and largely crystalline hafnia", "design": {"dopant": "Be", "codopant": null, "share": 50}, "added_cations_1e14_per_cm2": {"Be": 7.26}, "method": "Learned potentials made this structure. NEP89 quenched the two films, and PET-MAD relaxed them, and then, with every mass set to 25 u, melted the middle of the stack at 5000 K, held it at 3200 K for 4.5 ps, cooled it to 1400 K in 9 ps and then to 100 K, and relaxed it. r²SCAN at 500 eV (PAW, Γ point, dipole correction) then relaxed it for up to 12 steps, towards 0.12 eV/Å. Atoms tagged 0 stayed where the potentials put them, and those tagged 2 moved as one body. The undoped stacks' and crystalline oxides' values were calculated beforehand in the DFT code, with the same PAW files. A threshold shift is the vacuum step of a blank, which is the same stack with a layer of HfO₂, less this stack's.", "check_against_measurements": "This method missed its check: for six elements, differences between mean shifts were 0.32 V off, where 0.25 was allowed and predicting no change gives 0.44. That supports a large change's direction, and not its size. The other quantities are unchecked. No measured shift was compared for Be.", "limits": "There is no silicon channel, gate metal or fixed charge, and the layer was put at the interface by hand. The potentials have no explicit long-range electrostatics. PET-MAD's energies favour large dipoles more than r²SCAN's do, so it probably exaggerates differences between layers. The slab's free faces can set its gap. The melt's height is fixed by an assumed volume for each oxide, which the added thickness mostly repeats.", "note": "This is one small glass. Its step scatters from glass to glass by 0.6 to 1.2 V, depending on the layer, so only the mean of many is a prediction. A state's shares are as the DFT code divides it among the atoms, and another division would give other shares.", "zero_of_the_shifts": "The blank only adds HfO₂ to HfO₂, which should shift nothing, yet its vacuum step lies 0.26 ± 0.05 V from that of the stack with no layer, for an unknown cause. So the zero of these shifts is unsure by about that much, and those from the blank were mostly more negative than the measured ones.", "threshold_shift_of_all_cells_V": {"mean": 0.151, "standard_error": 0.078, "cells": 127, "mean_from_the_stack_with_no_layer": 0.411}, "r2SCAN": {"vacuum_step_hafnia_less_silica_eV": -1.132, "slab_gap_eV": 3.514, "highest_filled_state_shares": {"O": 0.9, "Si": 0.01, "Hf": 0.0, "Be": 0.09}, "lowest_empty_state_shares": {"O": 0.4, "Si": 0.0, "Hf": 0.6, "Be": 0.0}, "threshold_shift_V": -0.764, "largest_force_left_eV_per_angstrom": 0.11, "dopants": {"Be": {"effective_coordination_number": 3.04, "oxygen_bond_angstrom": 1.565, "share_of_its_oxygens_on_Si": 0.64, "share_of_its_oxygens_on_Hf": 0.45}}, "Si_O_Si_bridges": 37, "oxygens_on_one_Si": 23, "O_O_bonds": 0}, "structure_from_the_learned_potentials": {"cell_angstrom": [10.5, 10.5, 28.0], "elements": "O O O O Si Si O Si Si Si Si O O Si O O O O Si O O O Si O O O Si Si O Si Si Si Si O O O O Si O O O Si O Si O O O O Si O O O O O O Si Si O Si O O O O O Si O O O O Si O O Hf O O O O O O O O O O O O O O Hf O Hf O Hf O O Hf O O O O O Hf Hf O Hf O O O O O Hf O Hf Hf Hf O Hf O Hf O Hf O O O O O O Hf Hf Hf O Hf O O O Hf Hf Hf O O O O Hf Hf O Be O O Be O O O Be O Be Be Be O Be O Be", "tags": "1110011010111111010010010010010001010111011110111000001101001110101001011121111211222112221122121211212122222221122212121212111222121121211211121111111111111111", "positions_angstrom": [[1.173, 3.682, 11.086], [0.656, 8.045, 17.13], [1.52, 3.93, 13.795], [1.158, 9.436, 7.51], [10.282, 9.322, 8.316], [8.209, 8.118, 11.873], [2.927, 10.356, 13.524], [3.871, 9.848, 6.824], [2.168, 3.639, 12.38], [7.702, 5.45, 6.776], [3.994, 0.112, 9.703], [5.084, 9.579, 10.343], [1.224, 6.301, 10.836], [9.76, 0.969, 18.67], [4.781, 8.217, 14.388], [9.349, 3.616, 13.123], [6.388, 6.367, 6.576], [0.732, 0.25, 12.201], [8.786, 3.986, 9.169], [4.925, 8.612, 6.654], [10.232, 4.692, 9.24], [4.45, 1.598, 9.146], [5.206, 7.167, 7.337], [9.378, 1.561, 11.146], [5.641, 7.363, 8.902], [8.546, 9.056, 5.736], [5.13, 6.801, 15.044], [4.771, 2.083, 7.632], [7.656, 3.997, 6.041], [1.097, 4.888, 10.006], [1.164, 9.407, 5.898], [3.706, 4.853, 8.232], [9.131, 0.048, 6.139], [4.246, 6.928, 11.009], [3.899, 6.18, 7.297], [4.709, 4.76, 9.533], [9.299, 10.493, 7.769], [4.636, 5.259, 11.069], [8.23, 3.716, 10.643], [5.712, 7.1, 16.543], [9.624, 7.906, 7.856], [9.956, 0.048, 11.22], [4.126, 5.564, 15.123], [6.563, 2.16, 14.063], [5.618, 0.872, 14.132], [0.422, 7.996, 5.49], [2.853, 0.207, 10.801], [6.692, 7.901, 11.341], [5.425, 8.0, 10.378], [3.931, 3.467, 7.401], [6.352, 2.299, 7.5], [4.395, 0.877, 6.589], [0.125, 0.099, 5.433], [2.744, 9.601, 5.64], [7.252, 2.224, 12.607], [2.3, 0.613, 12.264], [9.46, 7.758, 6.22], [8.735, 9.657, 11.796], [7.792, 2.586, 6.847], [8.871, 6.288, 6.0], [9.164, 7.165, 11.032], [5.875, 4.896, 11.943], [8.291, 7.845, 13.489], [8.246, 1.367, 5.857], [8.615, 2.777, 11.928], [8.867, 2.793, 8.058], [3.237, 4.878, 11.898], [2.251, 5.004, 8.931], [7.91, 5.144, 8.381], [1.032, 7.287, 13.883], [3.472, 9.816, 8.412], [10.462, 9.749, 9.874], [1.937, 2.579, 17.205], [5.796, 5.836, 18.689], [1.492, 9.458, 22.565], [3.136, 7.836, 16.964], [6.4, 6.132, 14.198], [6.028, 4.174, 16.768], [10.482, 6.2, 13.109], [6.735, 5.96, 22.567], [5.808, 9.063, 18.643], [3.617, 3.57, 16.606], [1.807, 7.708, 20.748], [9.55, 9.463, 22.515], [9.547, 5.967, 22.522], [0.306, 10.126, 18.524], [1.594, 0.873, 16.396], [5.588, 0.71, 22.136], [4.337, 4.218, 20.555], [8.179, 5.964, 21.045], [2.794, 2.166, 12.408], [4.618, 7.473, 18.368], [4.337, 0.71, 20.55], [7.063, 4.212, 20.752], [7.354, 5.878, 17.206], [7.062, 0.712, 20.751], [3.192, 5.792, 18.659], [4.293, 5.97, 22.513], [8.431, 9.64, 18.971], [0.431, 6.036, 18.553], [5.591, 4.212, 22.139], [4.922, 0.389, 18.454], [7.061, 7.712, 20.754], [4.622, 4.077, 18.388], [1.81, 0.71, 20.747], [9.589, 0.712, 20.561], [9.549, 2.462, 22.516], [6.736, 9.462, 22.567], [1.808, 4.214, 20.742], [2.925, 9.46, 21.031], [4.294, 9.463, 22.504], [10.299, 4.718, 14.532], [1.925, 9.648, 17.351], [0.345, 0.71, 22.142], [9.588, 4.214, 20.562], [5.587, 7.711, 22.14], [8.685, 5.822, 15.328], [0.345, 4.211, 22.143], [8.488, 2.232, 19.035], [0.342, 7.709, 22.146], [3.176, 9.563, 18.936], [1.491, 5.957, 22.566], [6.658, 0.369, 17.335], [1.492, 2.464, 22.559], [8.504, 4.089, 17.215], [3.104, 2.516, 18.868], [7.321, 2.35, 17.323], [2.928, 5.962, 21.034], [8.177, 9.462, 21.044], [4.294, 2.463, 22.504], [9.951, 4.26, 18.51], [6.736, 2.462, 22.563], [3.956, 10.493, 16.684], [0.746, 4.21, 16.695], [8.179, 2.462, 21.042], [9.616, 7.959, 18.454], [2.926, 2.463, 21.029], [5.696, 2.35, 18.604], [0.377, 2.33, 18.625], [9.59, 7.709, 20.561], [8.507, 5.991, 18.905], [1.782, 6.296, 17.102], [4.367, 10.077, 14.766], [4.337, 7.71, 20.552], [5.955, 4.811, 13.443], [7.664, 2.064, 15.277], [1.196, 6.27, 15.17], [2.588, 6.628, 11.721], [9.152, 1.136, 17.09], [8.615, 10.065, 14.885], [8.021, 7.913, 17.274], [4.761, 4.167, 15.607], [5.638, 3.52, 14.276], [8.659, 0.752, 15.665], [10.368, 6.557, 11.602], [7.246, 9.398, 17.896], [2.312, 7.414, 12.953], [9.29, 8.945, 14.274], [0.283, 8.617, 14.252], [7.879, 6.628, 14.306]]}, "structure_after_r2SCAN": {"cell_angstrom": [10.5, 10.5, 28.0], "elements": "O O O O Si Si O Si Si Si Si O O Si O O O O Si O O O Si O O O Si Si O Si Si Si Si O O O O Si O O O Si O Si O O O O Si O O O O O O Si Si O Si O O O O O Si O O O O Si O O Hf O O O O O O O O O O O O O O Hf O Hf O Hf O O Hf O O O O O Hf Hf O Hf O O O O O Hf O Hf Hf Hf O Hf O Hf O Hf O O O O O O Hf Hf Hf O Hf O O O Hf Hf Hf O O O O Hf Hf O Be O O Be O O O Be O Be Be Be O Be O Be", "tags": "1110011010111111010010010010010001010111011110111000001101001110101001011121111211222112221122121211212122222221122212121212111222121121211211121111111111111111", "positions_angstrom": [[1.196, 3.64, 11.058], [0.724, 7.937, 17.084], [1.55, 3.872, 13.754], [1.158, 9.436, 7.51], [10.282, 9.322, 8.316], [8.224, 8.081, 11.854], [2.959, 10.297, 13.502], [3.871, 9.848, 6.824], [2.202, 3.588, 12.341], [7.702, 5.45, 6.776], [4.005, 0.105, 9.699], [5.101, 9.573, 10.338], [1.233, 6.268, 10.836], [9.818, 0.865, 18.599], [4.855, 8.13, 14.312], [9.379, 3.538, 13.1], [6.388, 6.367, 6.576], [0.744, 0.215, 12.206], [8.786, 3.986, 9.169], [4.925, 8.612, 6.654], [10.232, 4.683, 9.241], [4.45, 1.598, 9.146], [5.206, 7.167, 7.337], [9.408, 1.528, 11.107], [5.641, 7.363, 8.902], [8.546, 9.056, 5.736], [5.194, 6.717, 14.983], [4.771, 2.083, 7.632], [7.656, 3.997, 6.041], [1.102, 4.864, 10.0], [1.164, 9.407, 5.898], [3.706, 4.853, 8.232], [9.131, 0.048, 6.139], [4.262, 6.901, 11.002], [3.899, 6.18, 7.297], [4.724, 4.752, 9.511], [9.299, 10.493, 7.769], [4.658, 5.236, 11.049], [8.242, 3.693, 10.638], [5.773, 7.008, 16.481], [9.624, 7.906, 7.856], [9.975, 0.016, 11.212], [4.189, 5.479, 15.045], [6.595, 2.08, 14.007], [5.654, 0.791, 14.084], [0.422, 7.996, 5.49], [2.854, 0.16, 10.788], [6.702, 7.878, 11.332], [5.432, 7.99, 10.377], [3.931, 3.467, 7.401], [6.352, 2.299, 7.5], [4.395, 0.877, 6.589], [0.125, 0.099, 5.433], [2.744, 9.601, 5.64], [7.276, 2.153, 12.552], [2.316, 0.564, 12.253], [9.46, 7.758, 6.22], [8.754, 9.618, 11.774], [7.792, 2.586, 6.847], [8.871, 6.288, 6.0], [9.176, 7.124, 11.014], [5.893, 4.846, 11.909], [8.325, 7.784, 13.461], [8.246, 1.367, 5.857], [8.64, 2.729, 11.897], [8.867, 2.793, 8.058], [3.258, 4.832, 11.861], [2.251, 5.004, 8.931], [7.91, 5.144, 8.381], [1.058, 7.198, 13.862], [3.472, 9.816, 8.412], [10.486, 9.724, 9.871], [1.994, 2.475, 17.145], [5.864, 5.745, 18.635], [1.572, 9.351, 22.495], [3.197, 7.736, 16.9], [6.469, 6.038, 14.15], [6.075, 4.085, 16.703], [10.497, 6.126, 13.088], [6.814, 5.853, 22.497], [5.88, 8.967, 18.58], [3.666, 3.485, 16.541], [1.886, 7.601, 20.678], [9.629, 9.356, 22.445], [9.626, 5.86, 22.452], [0.375, 10.03, 18.454], [1.661, 0.78, 16.334], [5.667, 0.603, 22.066], [4.416, 4.11, 20.485], [8.258, 5.856, 20.976], [2.827, 2.115, 12.374], [4.687, 7.38, 18.303], [4.416, 0.603, 20.48], [7.142, 4.105, 20.682], [7.413, 5.782, 17.143], [7.141, 0.604, 20.681], [3.266, 5.694, 18.598], [4.372, 5.863, 22.443], [8.506, 9.556, 18.895], [0.503, 5.924, 18.501], [5.67, 4.105, 22.069], [4.99, 0.293, 18.384], [7.14, 7.605, 20.684], [4.684, 3.979, 18.323], [1.89, 0.603, 20.678], [9.669, 0.604, 20.491], [9.628, 2.354, 22.446], [6.815, 9.355, 22.498], [1.887, 4.107, 20.672], [3.004, 9.352, 20.962], [4.373, 9.356, 22.435], [10.341, 4.625, 14.516], [1.986, 9.549, 17.286], [0.424, 0.603, 22.072], [9.668, 4.107, 20.492], [5.666, 7.604, 22.07], [8.741, 5.757, 15.29], [0.424, 4.104, 22.073], [8.554, 2.122, 18.964], [0.422, 7.602, 22.076], [3.249, 9.464, 18.862], [1.571, 5.849, 22.496], [6.727, 0.27, 17.266], [1.571, 2.356, 22.489], [8.559, 3.991, 17.154], [3.176, 2.403, 18.796], [7.38, 2.256, 17.262], [3.007, 5.854, 20.964], [8.256, 9.355, 20.974], [4.374, 2.355, 22.434], [10.014, 4.155, 18.442], [6.815, 2.354, 22.493], [4.028, 10.402, 16.614], [0.794, 4.106, 16.629], [8.259, 2.354, 20.972], [9.68, 7.857, 18.385], [3.006, 2.356, 20.96], [5.765, 2.256, 18.541], [0.442, 2.224, 18.559], [9.669, 7.601, 20.492], [8.58, 5.887, 18.832], [1.851, 6.194, 17.051], [4.423, 9.982, 14.704], [4.416, 7.603, 20.482], [5.979, 4.735, 13.401], [7.694, 1.986, 15.218], [1.242, 6.176, 15.134], [2.603, 6.577, 11.705], [9.222, 1.051, 17.011], [8.662, 10.021, 14.787], [8.082, 7.818, 17.216], [4.808, 4.084, 15.553], [5.673, 3.434, 14.22], [8.691, 0.673, 15.604], [10.376, 6.517, 11.594], [7.312, 9.301, 17.838], [2.342, 7.345, 12.942], [9.332, 8.88, 14.233], [0.316, 8.53, 14.236], [7.938, 6.549, 14.26]]}, "run_times": ["melt and quench of 2 cells with the learned potential PET-MAD, 64 runs (160 atoms): 2,552 to 5,423 s each on 4 vCPUs (AMD EPYC, Intel Xeon).", "r²SCAN relaxation, 127 runs (160 atoms): 100 to 763 s each on 16 vCPUs (AMD EPYC, Intel Xeon).", "HSE06 single point, 4 runs (160 atoms): 381 to 795 s each on 16 vCPUs (AMD EPYC, Intel Xeon)."]}